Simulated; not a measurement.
{"formula": "La2Co2Ga2N", "space_group": "C2/m", "property": "Bader charges", "method": {"name": "r²SCAN, with Bader's analysis of the density", "program": "our DFT code", "known_error": "In our tests on over 100 crystals, our DFT code's and VASP's mean charges of an element differed by 0.01 e in the median, and by about 0.3 e at most, in perchlorates, where our DFT code's match a calculation with all the electrons."}, "notes": ["A Bader charge is not an oxidation state: in a salt it's usually smaller, and in an alloy it also counts how the atoms share the space.", "Our own script averages the atoms' charges, and gives any maximum of the density on a bond between two like atoms of a non-metal or metalloid to those atoms.", "Electrons between the atoms, as in an electride, count as an atom's unless the density has a maximum there.", "The remaining notes are on the crystal's structure and ground state.", "r²SCAN can give a metal moments that are too large, or that the real one lacks, and can choose the wrong order.", "r²SCAN puts the magnetic metals Cr, Fe and Co too low in energy beside many of their compounds, so this crystal's energy above the hull may be too high."], "caution": "The crystal's structure or ground state is in some doubt; see the notes after the results.", "structure": {"cell": {"a": 11.436, "b": 4.063, "c": 7.225, "beta": 129.48}, "sites": [["La", "4i", 0.4497, 0, 0.1794], ["Co", "4i", 0.1882, 0, 0.2931], ["Ga", "4i", 0.1759, 0, 0.6162], ["N", "2a", 0, 0, 0]], "relaxed_in": "r²SCAN", "starting_structure": "a calculated one from the Alexandria database"}, "values": {"mean_charges_e": {"La": 1.51, "Co": -0.18, "Ga": -0.59, "N": -1.5}, "mean_basin_volumes_Å3": {"La": 22.1, "Co": 15.1, "Ga": 21.3, "N": 12.5}}, "ground_state": {"method": "r²SCAN", "program": "our DFT code", "energy_above_hull_meV_per_atom": 138, "magnetic_order": "antiferromagnetic"}, "notes_on_the_results": {"notes": ["The remaining notes are on the crystal's structure and ground state.", "In its magnetic order, a distortion strains the crystal by up to 0.6% and shifts atoms by up to 0.03 Å, which is averaged out in the structure that is given."]}, "run_times": {"this_property": ["Our DFT code, r²SCAN single point with Bader charges (14 atoms, 384 k-points, spin-polarised): 80 s on 16 vCPUs (AMD EPYC)."]}}